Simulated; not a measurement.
{"formula": "Ti4GeC2Sb", "space_group": "P-6m2", "property": "orbital make-up of the electronic states", "method": {"name": "r²SCAN, with Löwdin's projections of the states", "program": "our DFT code", "known_error": "In our tests on 61 crystals, our DFT code and VASP agreed within 0.05 eV on a centre and 1 point on a share nine times in ten, but another choice of orbitals often changes a share by 10 to 60% of itself, and typically moves a centre by 0.1 eV, or by 0.3 for an early metal's d and 0.7 for a metal's p."}, "notes": ["Our DFT code projects the states on free atoms' orbitals, made orthogonal by Löwdin's method, and our own script averages over energy, so counts and shares are approximate.", "A shell's centre is the mean energy of the middle 80% of its filled states, over all its element's atoms, and its marks are the means around their 10% and 90% points. Its count includes its share of the bonds, so a formally empty shell has one too.", "Energies are from the Fermi level, and states are counted down to −17 eV. A shell may have gaps between its marks, so its centre is a mean and needn't be a level. Weight in a distant band can pull a mark far out, and the centre too.", "Densities of states are of both spins, and are converged to about 5%, except beside narrow peaks and in dips. Those at the Fermi level are averaged over about 0.1 eV, so beside a steep edge they take in its tail.", "The rest of the states lies in shells that aren't named, such as most elements' outer s, or in no orbital, as between the atoms. Most metals' empty p shells aren't projected on, so their neighbours' counts and shares take in part of that weight.", "These states are calculated without spin–orbit coupling, which would split Sb 5p."], "structure": {"cell": {"a": 3.16, "c": 13.049}, "sites": [["Ti", "2g", 0, 0, 0.3289], ["Ti", "2h", "1/3", "2/3", 0.1569], ["Ge", "1a", 0, 0, 0], ["C", "2i", "2/3", "1/3", 0.2436], ["Sb", "1d", "1/3", "2/3", 0.5]], "relaxed_in": "r²SCAN", "starting_structure": "a calculated one from the Open Quantum Materials Database"}, "values": {"filled_shells": {"Ti 3d": {"electrons_per_atom": 2.9, "centre_eV": -2.69, "lower_mark_eV": null, "upper_mark_eV": -0.5}, "Ge 4s": {"electrons_per_atom": 1.5, "centre_eV": -8.69, "lower_mark_eV": -10.7, "upper_mark_eV": -5.0}, "Ge 4p": {"electrons_per_atom": 2.9, "centre_eV": -3.03, "lower_mark_eV": null, "upper_mark_eV": -1.3}, "C 2p": {"electrons_per_atom": 3.4, "centre_eV": -3.72, "lower_mark_eV": -5.1, "upper_mark_eV": -2.8}, "Sb 5s": {"electrons_per_atom": 1.6, "centre_eV": -10.35, "lower_mark_eV": -13.1, "upper_mark_eV": -5.2}, "Sb 5p": {"electrons_per_atom": 3.5, "centre_eV": null, "lower_mark_eV": null, "upper_mark_eV": -1.5}}, "states_at_the_fermi_level_per_eV_per_atom": 0.5, "mean_states_per_eV_per_atom_in_ranges_from_the_fermi_level": {"−1.5 to 0 eV": 0.36, "−0.3 to 0 eV": 0.43, "0 to 0.3 eV": 0.63, "0 to 1.5 eV": 0.68}, "shares_at_the_fermi_level_percent": {"Ti 3d": 77, "Sb 5p": 9, "Ge 4p": 6, "C 2p": 3, "Sb 5s": 1, "the rest": 4}, "states_at_the_fermi_level_per_eV_per_atom_of_its_element": {"Ti 3d": 0.77, "Ge 4s": 0.019, "Ge 4p": 0.25, "C 2p": 0.057, "Sb 5s": 0.028, "Sb 5p": 0.37}}, "ground_state": {"method": "r²SCAN", "program": "our DFT code", "energy_above_hull_meV_per_atom": 44, "magnetic_order": "none"}, "notes_on_the_results": {"notes": ["Part of Sb 5p lies far down, among the s bands, which pull its lower mark down to −8.4 eV, and can pull its centre too, which comes out at −4.29 eV, so neither is given as a value.", "Part of Ti 3d lies far down, among the s bands, which pull its lower mark down to −7.1 eV, so that isn't given as a value.", "Part of Ge 4p lies far down, among the s bands, which pull its lower mark down to −6.9 eV, so that isn't given as a value.", "Within 1.5 eV of the Fermi level the density of states, per eV and atom and averaged over about 0.1 eV, is highest (0.82) at +0.35 eV. Within 1.5 eV of the Fermi level it is lowest (0.27) at −1.00 eV."]}, "run_times": {"this_property": ["Our DFT code, r²SCAN single point with density of states (8 atoms, 507 k-points, 2,880-point k-mesh for the density of states): 42 s on 4 vCPUs (AMD EPYC)."]}}